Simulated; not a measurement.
{"formula": "LaY2Ag2Al7", "space_group": "R-3m", "property": "relaxed structure and formation energy", "method": {"name": "r²SCAN", "program": "dft", "known_error": "On alloys and other crystals with few anions or none in our tests, it missed measured formation enthalpies by 0.05 eV per atom and volumes by 1.5% on average. Its competing phases and elements may have used any of our builds. Put on one zero, their energies agreed within 0.13 meV per atom in nine of ten, but about one magnetic run in fifty ended in another state."}, "notes": ["A learned potential took the relaxation's first steps, and DFT finished it. No distortion of lower symmetry was looked for, except any that an order of spins or orbitals brings, so the crystal may be unstable against one.", "The hull is built from a list of measured and predicted phases of these elements, in the same method. Most of those were relaxed by a learned potential and then loosely by DFT, which in a few left the potential's cell as it was.", "In our tests the cohesive energies of 22 transition metals missed by 0.4 eV per atom on average, and a compound carries its elements' errors in proportion.", "The states at the Fermi level are averaged over about 0.1 eV.", "A label such as Al1 counts that element's sites, in the structure's order.", "The formation energy is relative to double hcp La, hcp Y (ferromagnetic in r²SCAN, unlike the real metal; the moments lower that metal by about 40 meV per Y atom), fcc Ag and fcc Al.", "Our list of phases has no other structure of this formula, so none was compared."], "structure": {"cell": {"a": 5.596, "c": 26.465}, "sites": [["La", "3a", 0, 0, 0], ["Y", "6c", 0, 0, 0.1422], ["Ag", "6c", 0, 0, 0.3358], ["Al", "3b", 0, 0, 0.5], ["Al", "18h", 0.1628, 0.8372, 0.2492]], "relaxed_in": "r²SCAN", "before_relaxation": {"source": "a calculated one from the Open Quantum Materials Database", "space_group": "R-3m", "cell": {"a": 5.606, "c": 26.537}, "sites": [["La", "3a", 0, 0, 0], ["Y", "6c", 0, 0, 0.1419], ["Ag", "6c", 0, 0, 0.3358], ["Al", "3b", 0, 0, 0.5], ["Al", "18h", 0.1626, 0.8374, 0.249]]}}, "values": {"formation_energy_eV_per_atom": -0.527, "energy_above_hull_meV_per_atom": 0, "cohesive_energy_eV_per_atom": 4.11, "band_gap_eV": 0.0, "states_at_fermi_level_per_eV_per_atom": 0.39, "unenhanced_sommerfeld_coefficient_mJ_per_K2_per_mol_of_atoms": 0.91, "density_g_per_cm3": 5.01, "volume_Å3_per_atom": 19.93, "magnetic_order": "none", "dimensions_of_bonding": 3, "is_polar": false, "nearest_neighbours_Å": {"Ag–Al": 2.72, "Al–Al": 2.73, "Y–Al": 3.19, "La–Ag": 3.23}, "neighbours": {"La": "6 Ag at 3.23 Å, 12 Al at 3.58 Å and 2 Y at 3.76 Å", "Y": "12 Al (6 at 3.19, 3 at 3.24 and 3 at 3.29 Å), 3 Y at 3.48 Å and 1 La at 3.76 Å", "Ag": "6 Al (3 at 2.72 and 3 at 2.78 Å), 3 La at 3.23 Å and 3 Ag at 3.23 Å", "Al1": "6 Al at 2.74 Å and 6 Y at 3.29 Å [icosahedron]", "Al2": "2 Ag at 2.72 and 2.78 Å, 5 Al (2 at 2.73, 1 at 2.74 and 2 at 2.86 Å), 3 Y (2 at 3.19 and 1 at 3.24 Å) and 2 La at 3.58 Å [icosahedron]"}, "lowest_mixture_of_other_formulas": [{"formula": "LaAgAl3", "space_group": "Cmcm", "share_of_atoms": 0.417, "formation_energy_eV_per_atom": -0.469, "structure_is_from": "Alexandria"}, {"formula": "YAl2", "space_group": "Fd-3m", "share_of_atoms": 0.292, "formation_energy_eV_per_atom": -0.581, "structure_is_from": "the Materials Project"}, {"formula": "Y3Ag2Al7", "space_group": "R-3m", "share_of_atoms": 0.167, "formation_energy_eV_per_atom": -0.5, "structure_is_by_analogy": true}, {"formula": "Y2Ag4Al3", "space_group": "C2/m", "share_of_atoms": 0.125, "formation_energy_eV_per_atom": -0.415, "structure_is_from": "our own calculations"}], "energy_above_that_mixture_meV_per_atom": -26}, "notes_on_the_results": {"notes": ["The relaxed crystal is itself among the listed phases, one from OQMD.", "No lower state came from starting with parallel or opposed spins."]}, "run_times": {"relaxation_and_ground_state": ["The learned potential PET-MAD, first guess at the structure, which DFT may not use (12 atoms): 13 s on 4 vCPUs (Intel Xeon).", "r²SCAN single point, 8 runs (12 atoms): from 8 s (196 k-points, light settings) to 20 s (196 k-points, spin-polarised, light settings) on 4 vCPUs (AMD EPYC), summing to 1.9 min.", "r²SCAN single point, 4 runs (24 atoms, spin-polarised, light settings): from 11 s (98 k-points) to 19 s (100 k-points) on 16 vCPUs (AMD EPYC), summing to 62 s.", "r²SCAN relaxation (12 atoms, 196 k-points, 5 steps): 11 s on 16 vCPUs (AMD EPYC).", "r²SCAN single point with band energies (12 atoms, 196 k-points, bands at 98 k-points): 8 s on 16 vCPUs (AMD EPYC).", "Together these used 30 vCPU-minutes."]}}